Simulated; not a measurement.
{"formula": "BiCoS2", "space_group": "R-3m", "property": "relaxed structure and formation energy", "method": {"name": "r²SCAN", "program": "our DFT code", "known_error": "On compounds other than oxides and halides in our tests, it missed measured formation enthalpies by 0.06 eV per atom and volumes by 1.6% on average. Its competing phases and elements may have used any of our builds. Put on one zero, their energies agreed within 0.13 meV per atom in nine of ten, but about one magnetic run in fifty ended in another state."}, "notes": ["A learned potential took the relaxation's first steps, and DFT finished it. No distortion of lower symmetry was looked for, except any that an order of spins or orbitals brings, so the crystal may be unstable against one.", "The values with spin–orbit coupling rest on a further run, with no atom moved. All the others leave it out. In our tests on six compounds, our DFT code and VASP differed by 0.01 eV per atom on average in the coupling's effect on the formation energy.", "The hull is built from a list of measured and predicted phases of these elements, in the same method. Most of those were relaxed by a learned potential and then loosely by DFT, which in a few left the potential's cell as it was.", "In our tests the cohesive energies of 22 transition metals missed by 0.4 eV per atom on average, and a compound carries its elements' errors in proportion.", "Without spin–orbit coupling, which lowers free atoms of Tl, Pb, Bi and Po, the cohesive energy is too high.", "The states at the Fermi level are averaged over about 0.1 eV.", "Our list of phases has no other structure of this formula, so none was compared."], "structure": {"cell": {"a": 3.402, "c": 23.742}, "sites": [["Bi", "3a", 0, 0, 0], ["Co", "3b", 0, 0, 0.5], ["S", "6c", 0, 0, 0.1191]], "relaxed_in": "r²SCAN", "before_relaxation": {"source": "a calculated one from the Alexandria database", "space_group": "R-3m", "cell": {"a": 3.415, "c": 23.709}, "sites": [["Bi", "3a", 0, 0, 0], ["Co", "3b", 0, 0, 0.5], ["S", "6c", 0, 0, 0.1198]]}}, "values": {"formation_energy_eV_per_atom": -0.396, "energy_above_hull_meV_per_atom": 39, "cohesive_energy_eV_per_atom": 3.63, "band_gap_eV": 0.0, "states_at_fermi_level_per_eV_per_atom": 0.14, "unenhanced_sommerfeld_coefficient_mJ_per_K2_per_mol_of_atoms": 0.32, "density_g_per_cm3": 6.95, "volume_Å3_per_atom": 19.83, "magnetic_order": "none", "formation_energy_with_spin_orbit_eV_per_atom": -0.378, "band_gap_with_spin_orbit_eV": 0.0, "states_at_fermi_level_with_spin_orbit_per_eV_per_atom": 0.15, "dimensions_of_bonding": 3, "is_polar": false, "nearest_neighbours_Å": {"Co–S": 2.27, "Bi–S": 2.83}, "neighbours": {"Bi": "2 S at 2.83 Å (180° apart) and 6 Bi at 3.40 Å", "Co": "6 S at 2.27 Å [CoS₆ octahedron, angles 83 to 97°]", "S": "3 Co at 2.27 Å and 1 Bi at 2.83 Å"}, "shortest_distances_of_other_pairs_Å": {"Co–Co": 3.4}, "lowest_mixture_of_other_formulas": [{"formula": "Co3S4", "space_group": "Fd-3m", "share_of_atoms": 0.583, "formation_energy_eV_per_atom": -0.541, "structure_is_from": "the Materials Project"}, {"formula": "Bi2S3", "space_group": "Pnma", "share_of_atoms": 0.278, "formation_energy_eV_per_atom": -0.427, "structure_is_from": "the Materials Project"}, {"formula": "Bi", "share_of_atoms": 0.139}], "energy_above_that_mixture_meV_per_atom": 39}, "notes_on_the_results": {"notes": ["Through its 6 S, Co shares edges with 6 Co. That count leaves out Bi.", "The formation energy is relative to rhombohedral Bi, ferromagnetic fcc Co (lower in r²SCAN than its usual form) and orthorhombic S₈.", "No lower state came from starting with parallel or opposed spins."]}, "run_times": {"relaxation_and_ground_state": ["The learned potential PET-OMat, first guess at the structure, which DFT may not use (4 atoms): 9 s on 4 vCPUs (AMD EPYC).", "Our DFT code, r²SCAN single point, 11 runs: from 5 s (4 atoms, 121 k-points, spin-polarised) to 20 s (8 atoms, 200 k-points, spin-polarised, light settings) on 4 vCPUs (AMD EPYC), summing to 2.1 min.", "Our DFT code, r²SCAN relaxation (4 atoms, 578 k-points, 6 steps): 13 s on 4 vCPUs (AMD EPYC).", "Our DFT code, r²SCAN relaxation (4 atoms, 3,200 k-points, 5 steps): 13 s on 16 vCPUs (AMD EPYC).", "Our DFT code, r²SCAN single point with band energies (4 atoms, 722 k-points, bands at 319 k-points): 15 s on 4 vCPUs (AMD EPYC).", "Our DFT code, r²SCAN single point with density of states (4 atoms, 2,646 k-points): 59 s on 4 vCPUs (Intel Xeon).", "Our DFT code, r²SCAN+SOC single point with density of states (4 atoms, 2,646 k-points): 29 s on 16 vCPUs (AMD EPYC).", "Together these used 26 vCPU-minutes."]}}